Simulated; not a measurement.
{"formula": "RbLi2Be2H7", "space_group": "Pnma", "property": "refractive index and optical absorption", "method": {"name": "r²SCAN by independent particles, moved to HSE06's gap, without excitons, local fields, phonons or spin–orbit coupling", "program": "dft", "known_error": "In our tests on 54 crystals with direct gaps over 1.2 eV, it missed the refractive index measured below the gap by 3% on average, while Abbe numbers were about a quarter too high, and absorption near the edge was often only half the measured."}, "notes": ["Coordinates of k are in the reciprocal axes of the conventional cell.", "The remaining notes are on the crystal's structure and ground state.", "The gap in r²SCAN is typically 20 to 30% too narrow, by our tests."], "values": {"refractive_index_at_long_wavelengths": 1.64, "electronic_permittivity": 2.69, "refractive_index_at_589_nm": 1.67, "refractive_index_at_589_nm_by_polarisation": {"along a": 1.67, "along b": 1.68, "along c": 1.66}, "birefringence_at_long_wavelengths": 0.02, "birefringence_at_589_nm": 0.023, "abbe_number": 33, "onset_of_direct_absorption_at_1_per_μm_eV": 5.85, "onset_above_band_gap_eV": 0.48, "onset_of_direct_absorption_at_10_per_μm_eV": 6.4, "direct_absorption_at_589_nm_per_μm": 0, "efficiency_of_an_ideal_solar_cell_0.5_μm_thick_by_direct_absorption_percent": 0.0}, "structure": {"cell": {"a": 9.5, "b": 12.078, "c": 4.676}, "sites": [["Rb", "4c", 0.1291, 0.25, 0.2245], ["Li", "8d", 0.1309, 0.5093, 0.6893], ["Be", "8d", 0.1201, 0.6336, 0.2429], ["H", "4c", 0.3535, 0.25, 0.8186], ["H", "8d", 0.006, 0.1018, 0.6147], ["H", "8d", 0.1169, 0.6217, 0.9427], ["H", "8d", 0.2326, 0.5754, 0.3816]], "relaxed_in": "r²SCAN", "starting_structure": "a guess, made by putting other elements into another crystal's structure, and relaxing or resizing it with learned potentials"}, "ground_state": {"method": "r²SCAN", "program": "dft", "energy_above_hull_meV_per_atom": 0, "magnetic_order": "none"}, "notes_on_the_results": {"notes": ["Every transition is moved up by 0.66 eV, which makes the least direct gap 5.78 eV, as in HSE06. The band gap in HSE06 is 5.37 eV, and without phonons nothing is absorbed between the two.", "The transition across r²SCAN's least direct gap, at the zone-boundary point k = (0, 0.5, 0.5), is weak: its Kane energy 2|p|²/m is 0.55 eV, as a mean over polarisations (0.00 along a, 1.6 along b and 0.02 along c). Several states lie at each end, and the Kane energy is summed over those at one end. The first transition at that point whose mean Kane energy is 1 eV or more lies 0.78 eV higher.", "Some polarisation reaches 1 per μm at 5.79 eV, and at 6.17 eV all of them do, a spread of 0.39 eV. By axis, it is first reached at 5.94 eV along a, 5.79 eV along b and 6.17 eV along c.", "Up to 13 eV, the mean ε₂, smoothed by 0.1 eV, has a peak of 4.9 at 8.1 eV.", "The onsets share the error of HSE06's gap. In our tests on crystals other than halides to which it gave 4 to 6 eV, HSE06 missed 14 measured band gaps by 0.4 eV on average, nearly always too narrow, and 28 edges of absorption by as much, either way.", "The remaining notes are on the crystal's structure and ground state.", "The crystal's relaxation began in space group Pc with 48 atoms in the primitive cell, and ended within 0.03 Å of the higher symmetry of space group Pnma."]}, "run_times": {"this_property": ["HSE06 single point with band energies (48 atoms, 12 k-points, bands at 4 k-points): 44 s on 16 vCPUs (Intel Xeon).", "r²SCAN single point with independent-particle optics (48 atoms, 36 k-points, 18-point k-mesh for the optics, 176 bands, k·p interpolation between the k-points): 67 s on 16 vCPUs (Intel Xeon).", "r²SCAN single point with independent-particle optics (48 atoms, 36 k-points, 1 k-point for the optics, 82 empty bands): 18 s on 16 vCPUs (Intel Xeon).", "Together these used 34 vCPU-minutes."]}}